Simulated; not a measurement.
{"formula": "LaCuOTe", "space_group": "P4/nmm", "property": "relaxed structure and ground state", "method": {"name": "r²SCAN+rVV10", "program": "dft", "spin_orbit_shift_from": {"band gap": "r²SCAN+rVV10+SOC", "formation energy": "r²SCAN+rVV10+SOC"}, "in_general": "The crystal is relaxed with density functional theory in a plane-wave PAW code, using r²SCAN+rVV10, with spin. That is r²SCAN, a meta-GGA functional, with the nonlocal rVV10 term for dispersion forces. DFT starts from a learned potential's guess (PET-MAD or PET-OMat) where that lies near the starting structure, and from the starting structure too where the guess goes far. A few collinear magnetic orders are tried wherever a moment survives, and the relaxation keeps the starting symmetry unless such an order lowers it. All this is at 0 K, for perfectly ordered crystals, without zero-point energy, spin–orbit coupling or a Hubbard U."}, "values": {"volume_Å3_per_atom": 20.11, "density_g_per_cm3": 7.15, "formation_energy_eV_per_atom": -2.107, "cohesive_energy_eV_per_atom": 5.54, "band_gap_eV": 1.44, "least_direct_gap_eV": 1.44, "formation_energy_with_spin_orbit_eV_per_atom": -2.102, "band_gap_with_spin_orbit_eV": 1.27, "magnetic_order": "none"}, "structure": {"origin_choice": 2, "cell": {"a": 4.164, "c": 9.277}, "sites": [["La", "2c", 0.25, 0.25, 0.3724], ["Cu", "2a", 0.75, 0.25, 0], ["O", "2b", 0.75, 0.25, 0.5], ["Te", "2c", 0.25, 0.25, 0.8257]], "relaxed_in": "r²SCAN+rVV10", "starting_structure": "a calculated one from the Materials Project", "before_relaxation": {"space_group": "P4/nmm", "origin_choice": 2, "cell": {"a": 4.183, "c": 9.385}, "sites": [["La", "2c", 0.25, 0.25, 0.3737], ["Cu", "2a", 0.75, 0.25, 0], ["O", "2b", 0.75, 0.25, 0.5], ["Te", "2c", 0.25, 0.25, 0.8244]]}}, "notes_on_the_results": {"notes": ["Relaxed LaCuOTe: space group P4/nmm, 8 atoms in the primitive cell, 20.11 Å³ per atom, 7.15 g/cm³", "Neighbours: La has 4 O at 2.40 Å and 4 Te at 3.47 Å [LaO₄Te₄ square antiprism; 1 more Te at 4.21 Å]. Cu has 4 Te at 2.64 Å and 4 Cu at 2.94 Å [CuTe₄ tetrahedron, angles 104 to 112°]. O has 4 La at 2.40 Å. Te has 4 Cu at 2.64 Å and 4 La at 3.47 Å. The shortest La–La distance is 3.78 Å.", "Formation energy: −2.107 eV per atom, from double hcp La (space group P6_3/mmc), fcc Cu (space group Fm-3m), O₂ molecules and trigonal Te (space group P3_121).", "Magnetism: no moments survive from a start with parallel spins.", "Band gap (r²SCAN+rVV10): 1.44 eV, direct, at Γ.", "Band gap in r²SCAN+rVV10, with spin–orbit coupling: 1.27 eV, against 1.44 eV without it. With it the gap is direct, or nearly so.", "In r²SCAN+rVV10 the coupling raises the formation energy by 0.005 eV per atom, to −2.102."]}, "run_times": {"this_calculation": ["r²SCAN+rVV10 single point, 3 runs (8 atoms): from 5 s (75 k-points) to 8 s (256 k-points) on 4 vCPUs (AMD EPYC), summing to 21 s.", "r²SCAN+rVV10 relaxation (8 atoms, 64 k-points, 6 steps): 9 s on 4 vCPUs (AMD EPYC).", "r²SCAN+rVV10 single point with band energies, 2 runs (8 atoms, 64 k-points): 5 s (bands at 3 k-points) and 8 s (bands at 58 k-points) on 4 vCPUs (AMD EPYC).", "r²SCAN+rVV10+SOC single point with band energies, 2 runs (8 atoms, 75 k-points): 8 s (bands at 10 k-points) and 18 s (with a search for the band edges over many further k-points) on 16 vCPUs.", "Together these used 9.8 vCPU-minutes."]}}